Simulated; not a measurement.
{"formula": "Ba3Pd2Ag7", "space_group": "R-3m", "property": "electric field gradients and quadrupole couplings", "method": {"name": "r²SCAN", "program": "our DFT code", "known_error": "In our tests on 74 crystals, 83 quadrupole couplings of various elements lay typically 10% from the measured ones, and within 25% four times in five, though small ones can be far off."}, "notes": ["The gradients are for atoms at rest. Vzz is the tensor's principal value of largest size. A coupling is the size of eQVzz/h, for the isotope's tabulated quadrupole moment Q (Stone, IAEA, INDC(NDS)-0833, 2021). A site's number counts its element's sites in the structure's order.", "The gradient at Pd is what is left of large parts that cancel. In our repeats of gradients over 0.3 × 10²¹ V/m² that passed our other checks, our DFT code's and VASP's sizes differed by over a quarter at 3 of 36 sites of Pd and 12 of 55 of Pt."], "caution": "Some of these results are doubtful; see the notes after them.", "structure": {"cell": {"a": 5.811, "c": 28.725}, "sites": [["Ba", "3a", 0, 0, 0], ["Ba", "6c", 0, 0, 0.1402], ["Pd", "6c", 0, 0, 0.3327], ["Ag", "3b", 0, 0, 0.5], ["Ag", "18h", 0.1662, 0.8338, 0.4117]], "relaxed_in": "r²SCAN", "starting_structure": "a calculated one from the Alexandria database"}, "values": {"sites": {"Ba1": {"Vzz_1e21_V_per_m2": 15.4, "asymmetry": 0.0, "Vzz_axis": "along c", "isotope": "137Ba", "quadrupole_coupling_size_MHz": 87.8, "highest_NQR_line_MHz": 43.9}, "Ba2": {"Vzz_1e21_V_per_m2": -0.74, "asymmetry": 0.0, "Vzz_axis": "along c", "isotope": "137Ba", "quadrupole_coupling_size_MHz": 4.2, "highest_NQR_line_MHz": 2.1}, "Pd": {"Vzz_1e21_V_per_m2": -5.27, "asymmetry": 0.0, "isotope": "105Pd", "quadrupole_coupling_size_MHz": 84.2, "highest_NQR_line_MHz": 25.3}, "Ag1": {"Vzz_1e21_V_per_m2": -9.3, "asymmetry": 0.0}, "Ag2": {"Vzz_1e21_V_per_m2": 10.0, "asymmetry": 0.77}}}, "ground_state": {"method": "r²SCAN", "program": "our DFT code", "energy_above_hull_meV_per_atom": 90, "magnetic_order": "none"}, "notes_on_the_results": {"notes": ["At Ba2, a coarser mesh of k-points changes the gradient by 6%.", "At Pd, Ag1 and Ag2, a coarser mesh of k-points may change the gradient by up to a quarter, or by 0.04 × 10²¹ V/m² where it is small."]}, "run_times": {"this_property": ["Our DFT code, r²SCAN single point with electric field gradients (12 atoms, 864 k-points): 10 s on 16 vCPUs (AMD EPYC).", "Our DFT code, r²SCAN single point with electric field gradients (12 atoms, 392 k-points): 30 s on 4 vCPUs (Intel Xeon).", "Together these used 4.7 vCPU-minutes."]}}